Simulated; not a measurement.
{"formula": "RbVO(P2O7)", "space_group": "P2_1/c", "property": "point defect", "of": {"defect": "Cr on V's site"}, "method": {"name": "r²SCAN supercell at one k-point, searched from several starting structures in PBEsol, corrected for its size, and set against HSE06's band edges", "program": "VASP 6.6.1, with our DFT code for the band edges and the permittivity, and pydefect 0.10.1 for the correction", "known_error": "Twenty-nine levels of Ti to Cu, nearly all in tetrahedral semiconductors, were 0.2 eV from measured ones on average, but both in gaps of over 3.5 eV were 0.8 too high; formation energies were 0.5 eV off for Schottky and Frenkel pairs, nearly all in halides, and a like calculation of neutral oxygen vacancies was 0.8 eV off."}, "notes": ["Charges from +1 to −1 were calculated, in a supercell of 96 atoms whose images lie 9.4 Å apart. There, at one mean-value k-point, away from Γ, VASP relaxed 15 defect structures with PBEsol, and then, with r²SCAN, the best at each charge that the defect held. A relaxation stops, often at its first step in the second functional, once it is predicted to gain under 4 meV more in the first or 8 meV in the second, and that gain is counted. One that runs out of steps may have up to 50 meV left. The size correction (after Kumagai and Oba) uses a static permittivity of 5.5 to 11.6 by axis.", "Only the nearest neighbours are listed, so longer bonds may be left out.", "The remaining notes are on the crystal's structure and ground state.", "In our tests on thirteen oxides of pentavalent V, the gap in r²SCAN was from 13% narrower than the measured one to 30% wider, and more often wider."], "caution": "Some of these results are doubtful; see the notes after them.", "structure": {"cell": {"a": 4.694, "b": 9.078, "c": 16.617, "beta": 91.62}, "sites": [["Rb", "4e", 0.1487, 0.1654, 0.4187], ["V", "4e", 0.1033, 0.0851, 0.1656], ["P", "4e", 0.3515, 0.0879, 0.7416], ["P", "4e", 0.4077, 0.7043, 0.9002], ["O", "4e", 0.0356, 0.0229, 0.8981], ["O", "4e", 0.0958, -0.0185, 0.7415], ["O", "4e", 0.1615, 0.739, 0.3459], ["O", "4e", 0.2846, 0.253, 0.2554], ["O", "4e", 0.3501, 0.1825, 0.0922], ["O", "4e", 0.3201, 0.6427, 0.9781], ["O", "4e", 0.4141, 0.5335, 0.7003], ["O", "4e", 0.4647, 0.0686, 0.6516]], "relaxed_in": "r²SCAN", "starting_structure": "a measured one from the Crystallography Open Database"}, "values": {"stable_charges": null, "transition_levels": null}, "ground_state": {"method": "r²SCAN", "program": "our DFT code", "energy_above_hull_meV_per_atom": 0, "magnetic_order": "none"}, "notes_on_the_results": {"notes": ["The band edges are HSE06's, by our DFT code, 3.5 eV apart. Aligned by the mean electrostatic potential, HSE06's valence-band top lies 0.79 eV below r²SCAN's, and its conduction-band bottom 0.54 eV above r²SCAN's, whose gap is 2.16 eV with the supercell's settings. Unless it is said below, a deep level stays put while those edges move, so its depth changes by that edge's shift.", "The defect's levels aren't settled, since at a charge of +1 and −1 a run didn't finish or didn't settle.", "The study goes on without counting those runs of the defect, so none of the numbers below is settled. As the Fermi level rises through the gap, the defect's charge goes from +1 to 0, then −1. (+1/0) lies 0.84 eV above the valence-band top and 2.66 eV below the conduction-band bottom. (0/−1) lies 2.72 eV above the valence-band top and 0.77 eV below the conduction-band bottom.", "At a charge of +1, it has 5 O at 1.55 to 1.87 Å, where V had 5 O at 1.57 to 1.92 Å. At a charge of 0, with one unpaired electron and 77% of the atoms' spin on one Cr, it has 3 O at 1.56 to 1.88 Å, where V had 3 O at 1.57 to 1.89 Å. At a charge of −1, with two unpaired electrons and 59% of the atoms' spin on one Cr, it has 3 O at 1.59 to 1.90 Å, where V had 3 O at 1.57 to 1.89 Å.", "Formation energy, not settled: 1.22 eV with the Fermi level in mid-gap (0.39 eV at the valence-band top and 0.46 eV at the conduction-band bottom), under the conditions of growth that favour the defect most, with chemical potentials, counted from the elements at 0 K, of −5.05 eV for Cr and −6.00 eV for V, in equilibrium with O₂ gas at 1000 K and 1 bar and solid RbCrP₂O₇ from the Materials Project.", "At a charge of +1 the defect can capture an electron from the conduction-band bottom, which frees 2.66 eV. Its luminescence isn't settled, since its levels aren't, so these numbers are only for information. The atoms then move, by 2.5 amu^½ Å in mass-weighted distance, and give 0.76 eV to phonons, so the emission peaks at 1.89 eV. Of that relaxation, 0.33 eV is the correction for the cell's size, mostly for the ions' polarisation beyond it. The motion and its forces are only those within the cell. By the forces that set off that motion, the phonons' mean energy is 103 meV, and so the Huang–Rhys factor is 7.4. That makes the band 0.66 eV wide at half its height in the cold, and 0.67 eV at 300 K. The two states' parabolas cross 1.2 eV up, which is the classical barrier to capture without light. Any error in HSE06's gap passes into these energies.", "At a charge of +1 and −1 at least one starting structure didn't settle, or rearranged the whole cell, and is left out. Where Cr has a partly filled d or f shell, its levels are less sure, since r²SCAN misplaces such a shell.", "The remaining notes are on the crystal's structure and ground state.", "Learned potentials relaxed some other structures of this formula and put them higher, and DFT didn't calculate them, so one may still be lower."]}, "run_times": {"this_property": ["Our DFT code, r²SCAN single point (48 atoms, 16 k-points): 8 s on 16 vCPUs (AMD EPYC).", "Our DFT code, HSE06 single point (48 atoms, 20 k-points): 4.3 min on 32 vCPUs (Intel Xeon).", "Our DFT code, r²SCAN single point with band energies (48 atoms, 30 k-points, bands at 4 k-points): 14 s on 16 vCPUs (AMD EPYC).", "Our DFT code, r²SCAN DFPT Γ-point phonons, permittivity and Born charges with their ground state (48 atoms, 30 k-points, further k-points of its own for the field's response): 4.4 min on 16 vCPUs (AMD EPYC).", "pydefect, finite-size charge corrections, 9 runs: 2 to 3 s each on 4 vCPUs (AMD EPYC), summing to 24 s.", "Its runs, timed or not, include those on the perfect crystal, and any on an element, but not those behind its hull of competing phases."]}}